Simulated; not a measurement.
{"formula": "TiTaO4", "space_group": "Cmm2", "property": "orbital make-up of the electronic states", "method": {"name": "r²SCAN+U (U = 1.4 eV on Ti), with Löwdin's projections of the states", "program": "our DFT code", "known_error": "In our tests on eleven compounds of Cr to Ni, VASP's U, which acts on other orbitals than our DFT code's, gave the d states 1 to 9 points more of the valence edge, in one made the lowest empty state another band's, and moved the d states' centre up by up to 0.4 eV and the anion's p down by up to 0.6 in the five where those were compared, while another choice of orbitals often changes a share by 10 to 60% of itself."}, "notes": ["Our DFT code projects the states on free atoms' orbitals, made orthogonal by Löwdin's method, and our own script averages over energy, so counts and shares are approximate.", "A shell's centre is the mean energy of the middle 80% of its filled states, over all its element's atoms, and its marks are the means around their 10% and 90% points. Its count includes its share of the bonds, so a formally empty shell has one too.", "What a shell has below the lowest energy that is counted, as in the 2s bands of N, O and F, is left out, so its count can be short.", "Energies are from the valence-band top, and states are counted down to −12 eV. A shell may have gaps between its marks, so its centre is a mean and needn't be a level. Weight in a distant band can pull a mark far out, and the centre too.", "The U lowers the filled states of the shell that it acts on and raises the empty ones, so these figures depend on its size.", "The shares of the highest filled and the lowest empty state are means over any states that are degenerate with them. Those within 0.3 eV can differ, since a flatter band nearby can outweigh that state.", "The rest of the states lies in shells that aren't named, such as most elements' outer s, or in no orbital, as between the atoms. Most metals' empty p shells aren't projected on, so their neighbours' counts and shares take in part of that weight.", "These states are calculated without spin–orbit coupling, which would split Ta 5d.", "The remaining notes are on the crystal's structure and ground state.", "r²SCAN+U can choose the wrong magnetic order, or give one to a crystal that really has none.", "A U can give moments to a compound with one d electron that really has none, as it does the metal SrVO₃, and VO₂, whose ions really pair."], "caution": "The crystal's structure or ground state is in some doubt; see the notes after the results.", "structure": {"cell": {"a": 6.649, "b": 6.706, "c": 9.225}, "sites": [["Ti", "2a", 0, 0, 0], ["Ti", "2a", 0, 0, 0.3238], ["Ti", "2b", 0, 0.5, 0.4941], ["Ta", "2a", 0, 0, 0.6552], ["Ta", "2b", 0, 0.5, 0.1708], ["Ta", "2b", 0, 0.5, 0.8311], ["O", "4d", 0.1999, 0, 0.8224], ["O", "4d", 0.2003, 0, 0.5033], ["O", "4d", 0.2051, 0, 0.1549], ["O", "4e", 0, 0.2991, 0.3221], ["O", "4e", 0, 0.2977, 0.6703], ["O", "4e", 0, 0.3103, 0.9923]], "relaxed_in": "r²SCAN+U (U = 1.4 eV on Ti)", "starting_structure": "a guess, made by putting other elements into another crystal's structure, and relaxing or resizing it with learned potentials"}, "values": {"filled_shells": {"Ti 3d": {"electrons_per_atom": 2.1, "centre_eV": -3.6, "lower_mark_eV": -7.1, "upper_mark_eV": -0.2}, "Ta 5d": {"electrons_per_atom": 2.3, "centre_eV": -6.59, "lower_mark_eV": -7.9, "upper_mark_eV": -4.4}, "O 2p": {"electrons_per_atom": 4.9, "centre_eV": -5.23, "lower_mark_eV": -7.4, "upper_mark_eV": -3.5}}, "shares_within_0.3_eV_of_the_valence_band_top_percent": {"Ti 3d": 77, "O 2p": 13, "Ta 5d": 9, "the rest": 1}, "shares_within_0.3_eV_of_the_conduction_band_bottom_percent": {"Ti 3d": 48, "Ta 5d": 43, "O 2p": 7, "the rest": 1}, "shares_of_the_highest_filled_state_percent": {"Ti 3d": 75, "O 2p": 15, "Ta 5d": 9, "the rest": 1}, "shares_of_the_lowest_empty_state_percent": {"Ti 3d": 56, "Ta 5d": 38, "O 2p": 5, "the rest": 2}}, "ground_state": {"method": "r²SCAN+U", "program": "our DFT code", "energy_above_hull_meV_per_atom": 9, "magnetic_order": "antiferromagnetic", "kind_of_order_is_decided_in_this_method": false}, "notes_on_the_results": {"notes": ["The remaining notes are on the crystal's structure and ground state.", "The crystal lies 9 meV per atom above another structure of this formula, one from the Materials Project in space group I4_1md.", "The magnetic order is undecided, since the lowest states are too close to rank with confidence.", "The gap depends on the order: in r²SCAN+U and on the same k-points, another state, with a net moment of 1.0 μB per formula unit, has a gap that is 0.29 eV narrower.", "The electrons with a U may settle in several states, and this is the lowest that a search found in this cell."]}, "run_times": {"this_property": ["Our DFT code, r²SCAN+U single point with density of states (36 atoms, 96 k-points, 588-point k-mesh for the density of states, spin-polarised): 7.7 min on 16 vCPUs (AMD EPYC)."]}}